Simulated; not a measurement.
{"formula": "CaNbO3", "space_group": "P-1", "property": "electric field gradients and quadrupole couplings", "method": {"name": "r²SCAN", "program": "dft", "known_error": "In our tests on 74 crystals, 83 quadrupole couplings of various elements lay typically 10% from the measured ones, and within 25% four times in five, though small ones can be far off."}, "notes": ["The gradients are for atoms at rest. Vzz is the tensor's principal value of largest size. A coupling is the size of eQVzz/h, for the isotope's tabulated quadrupole moment Q (Stone, IAEA, INDC(NDS)-0833, 2021). A site's number counts its element's sites in the structure's order."], "caution": "The crystal's structure or ground state is in some doubt; see the notes after the results.", "structure": {"cell": {"a": 5.276, "b": 5.359, "c": 5.933, "alpha": 67.49, "beta": 65.05, "gamma": 61.71}, "sites": [["Ca", "2i", 0.1395, 0.148, 0.0768], ["Nb", "2i", 0.3634, 0.3621, 0.4702], ["O", "2i", 0.0414, 0.484, 0.2752], ["O", "2i", 0.3052, 0.9265, 0.7113], ["O", "2i", 0.4588, 0.7213, 0.2429]], "relaxed_in": "r²SCAN", "starting_structure": "a calculated one from the Alexandria database"}, "values": {"sites": {"Ca": {"Vzz_1e21_V_per_m2": 1.6, "asymmetry": 0.24, "isotope": "43Ca", "quadrupole_coupling_size_MHz": 1.58, "highest_NQR_line_MHz": 0.336}, "Nb": {"Vzz_1e21_V_per_m2": -3.33, "asymmetry": 0.53, "Vzz_axis": "at 52° to its shortest bond (to O)", "isotope": "93Nb", "quadrupole_coupling_size_MHz": 25.8, "highest_NQR_line_MHz": 4.2}, "O1": {"Vzz_1e21_V_per_m2": -2.02, "asymmetry": 0.71, "isotope": "17O", "quadrupole_coupling_size_MHz": 1.25, "highest_NQR_line_MHz": 0.347}, "O2": {"Vzz_1e21_V_per_m2": -0.92, "asymmetry": 0.52, "isotope": "17O", "quadrupole_coupling_size_MHz": 0.567, "highest_NQR_line_MHz": 0.162}, "O3": {"Vzz_1e21_V_per_m2": -1.23, "asymmetry": 0.7, "isotope": "17O", "quadrupole_coupling_size_MHz": 0.762, "highest_NQR_line_MHz": 0.212}}}, "ground_state": {"method": "r²SCAN", "program": "dft", "energy_above_hull_meV_per_atom": 98, "magnetic_order": "none"}, "notes_on_the_results": {"notes": ["By Löwdin's projections, Nb's d orbitals hold 3.32 electrons, and dxy + dx²−y² − (dxz + dyz)/2 − dz² is +0.03, with z along the axis of Vzz. These counts move charge from anions to cations, so they compare only between sites with like neighbours, and to about 0.03 electron. A positive imbalance makes Vzz more positive, but uneven p orbitals, which aren't counted, often outweigh it.", "The remaining notes are on the crystal's structure and ground state.", "Another structure of this formula, one from the Materials Project in space group Pnma, lies 37 meV per atom below the crystal.", "At its size, the gap in r²SCAN is typically 20 to 40% too narrow, by our tests, and can be under half the real one."]}, "run_times": {"this_property": ["r²SCAN single point with electric field gradients (10 atoms, 294 k-points): 6 s on 16 vCPUs (AMD EPYC).", "r²SCAN single point (10 atoms, 294 k-points): 9 s on 16 vCPUs (AMD EPYC).", "Together these used 4.0 vCPU-minutes."]}}